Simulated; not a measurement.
{"material": "amorphous SiO₂/largely crystalline HfO₂ with an oxide layer of 50% Na and 50% Zr", "family": "dipole layers between amorphous silica and largely crystalline hafnia", "design": {"dopant": "Zr", "codopant": "Na", "share": 50}, "added_cations_1e14_per_cm2": {"Na": 3.63, "Zr": 3.63}, "method": "Learned potentials made this structure. NEP89 quenched the two films, and PET-MAD relaxed them, and then, with every mass set to 25 u, melted the middle of the stack at 5000 K, held it at 3200 K for 4.5 ps, cooled it to 1400 K in 9 ps and then to 100 K, and relaxed it. r²SCAN at 500 eV (PAW, Γ point, dipole correction) then relaxed it for up to 12 steps, towards 0.12 eV/Å. Atoms tagged 0 stayed where the potentials put them, and those tagged 2 moved as one body. The undoped stacks' and crystalline oxides' values were calculated beforehand in the DFT code, with the same PAW files. A threshold shift is the vacuum step of a blank, which is the same stack with a layer of HfO₂, less this stack's.", "check_against_measurements": "This method missed its check: for six elements, differences between mean shifts were 0.32 V off, where 0.25 was allowed and predicting no change gives 0.44. That supports a large change's direction, and not its size. The other quantities are unchecked. No measured shift was compared for Na. No measured shift was compared for Zr.", "limits": "There is no silicon channel, gate metal or fixed charge, and the layer was put at the interface by hand. The potentials have no explicit long-range electrostatics. PET-MAD's energies favour large dipoles more than r²SCAN's do, so it probably exaggerates differences between layers. The slab's free faces can set its gap. The melt's height is fixed by an assumed volume for each oxide, which the added thickness mostly repeats.", "note": "This is one small glass. Its step scatters from glass to glass by 0.6 to 1.2 V, depending on the layer, so only the mean of many is a prediction. A state's shares are as the DFT code divides it among the atoms, and another division would give other shares.", "zero_of_the_shifts": "The blank only adds HfO₂ to HfO₂, which should shift nothing, yet its vacuum step lies 0.26 ± 0.05 V from that of the stack with no layer, for an unknown cause. So the zero of these shifts is unsure by about that much, and those from the blank were mostly more negative than the measured ones.", "threshold_shift_of_all_cells_V": {"mean": -0.966, "standard_error": 0.083, "cells": 127, "mean_from_the_stack_with_no_layer": -0.701}, "r2SCAN": {"vacuum_step_hafnia_less_silica_eV": -0.054, "slab_gap_eV": 4.204, "highest_filled_state_shares": {"Si": 0.04, "O": 0.94, "Hf": 0.0, "Zr": 0.0, "Na": 0.02}, "lowest_empty_state_shares": {"Si": 0.3, "O": 0.66, "Hf": 0.0, "Zr": 0.0, "Na": 0.03}, "threshold_shift_V": -1.572, "largest_force_left_eV_per_angstrom": 0.273, "dopants": {"Na": {"effective_coordination_number": 4.38, "oxygen_bond_angstrom": 2.374, "share_of_its_oxygens_on_Si": 0.47, "share_of_its_oxygens_on_Hf": 0.47}, "Zr": {"effective_coordination_number": 4.74, "oxygen_bond_angstrom": 2.041, "share_of_its_oxygens_on_Si": 0.39, "share_of_its_oxygens_on_Hf": 0.56}}, "Si_O_Si_bridges": 42, "oxygens_on_one_Si": 12, "O_O_bonds": 0}, "structure_from_the_learned_potentials": {"cell_angstrom": [10.5, 10.5, 29.0], "elements": "Si Si O O Si O O Si O Si Si Si O O O O Si Si O O O O Si O O O O O Si O Si O O O O O Si O Si O Si O O O O O O O O O Si O Si Si Si Si O Si O O O O O Si Si O O O O O O Si O O O O O O Hf O O O O O Hf O O Hf O Hf O O Hf O O O Hf Hf O Hf Hf O O Hf O O O O Hf Hf O Hf Hf Hf O O O O Hf O O O O O O O Hf O Hf Hf O O Hf O O O O Hf Hf Hf O Hf O O O O O O O Zr Na Zr Zr O Na O O Na O Zr O Na", "tags": "100111101110010111010010101001011010100111000111111010001110000100111010112212212112222221111121121222211212222121211112221111112122212121211122111111111111111111", "positions_angstrom": [[6.067, 4.827, 14.807], [10.06, 7.42, 6.476], [2.42, 7.739, 7.615], [3.619, 8.136, 9.987], [6.955, 9.838, 15.312], [0.522, 3.343, 9.67], [8.039, 4.515, 10.894], [6.4, 3.985, 7.023], [6.664, 0.392, 11.257], [0.769, 2.38, 11.042], [4.105, 2.73, 14.003], [7.18, 6.887, 6.17], [9.618, 8.591, 7.528], [6.43, 9.919, 13.748], [2.889, 2.609, 8.539], [0.735, 10.129, 13.161], [7.275, 5.444, 12.103], [7.436, 3.498, 9.749], [6.654, 5.325, 6.08], [0.043, 6.759, 11.546], [2.307, 5.9, 5.819], [6.117, 7.909, 5.439], [4.926, 3.962, 11.256], [0.992, 3.598, 7.013], [3.795, 4.455, 10.218], [8.722, 7.001, 5.61], [9.276, 9.124, 11.86], [6.251, 1.048, 8.587], [8.091, 9.01, 7.893], [5.934, 3.153, 10.273], [3.432, 8.661, 8.465], [2.056, 1.424, 10.626], [8.098, 9.716, 18.005], [0.709, 1.144, 8.46], [4.859, 5.915, 14.725], [4.889, 4.062, 7.592], [9.438, 7.539, 12.356], [2.571, 5.163, 8.293], [4.986, 8.916, 6.064], [9.591, 7.547, 13.998], [1.678, 0.279, 9.484], [0.904, 9.668, 10.381], [0.806, 8.001, 5.572], [0.138, 6.085, 7.237], [6.625, 2.439, 6.442], [4.227, 9.997, 11.993], [6.883, 8.372, 16.013], [7.8, 0.869, 19.982], [7.268, 4.948, 13.653], [7.978, 6.857, 11.997], [4.147, 8.408, 11.516], [2.778, 10.134, 8.458], [0.024, 10.143, 11.706], [1.266, 2.675, 8.348], [3.678, 4.028, 8.659], [6.469, 0.862, 6.962], [3.324, 7.447, 12.515], [5.88, 9.847, 12.24], [8.175, 2.047, 9.756], [7.447, 4.266, 8.222], [7.717, 10.283, 6.906], [4.834, 8.659, 7.671], [3.55, 8.438, 5.378], [7.288, 0.643, 9.791], [1.484, 5.181, 7.067], [7.299, 7.582, 7.656], [0.989, 3.499, 12.158], [7.987, 9.721, 9.35], [3.99, 1.18, 14.328], [5.354, 0.035, 6.037], [5.794, 8.297, 11.638], [2.321, 7.546, 6.0], [0.29, 9.617, 17.923], [10.282, 2.133, 14.44], [3.69, 4.393, 23.571], [6.135, 7.888, 23.619], [10.233, 4.361, 19.41], [6.455, 6.136, 21.807], [7.572, 0.888, 22.087], [5.902, 0.271, 16.283], [3.734, 6.132, 21.61], [0.129, 7.838, 19.728], [2.906, 7.943, 19.818], [8.989, 9.635, 21.61], [7.572, 4.387, 22.093], [8.943, 7.888, 23.568], [3.689, 0.888, 23.562], [2.324, 7.885, 22.088], [6.13, 0.883, 23.612], [1.159, 0.966, 18.093], [7.484, 2.61, 18.007], [5.552, 6.525, 18.564], [9.426, 9.584, 19.534], [3.933, 8.865, 15.014], [8.937, 0.89, 23.563], [4.866, 4.129, 18.935], [1.494, 7.907, 18.032], [10.237, 6.135, 23.196], [2.795, 3.42, 14.646], [2.324, 4.387, 22.093], [4.988, 9.634, 23.19], [6.454, 2.638, 21.804], [1.209, 9.636, 21.809], [9.428, 6.175, 19.46], [2.505, 0.839, 19.942], [6.134, 4.383, 23.622], [2.597, 2.387, 17.797], [8.982, 2.641, 21.61], [4.986, 6.134, 23.198], [2.32, 0.888, 22.091], [3.733, 2.644, 21.612], [3.785, 5.963, 19.399], [7.575, 7.885, 22.092], [3.58, 2.672, 19.455], [1.204, 6.135, 21.801], [1.567, 5.86, 14.141], [8.05, 6.182, 17.987], [10.468, 6.66, 17.496], [9.172, 2.637, 19.392], [8.941, 4.393, 23.568], [3.736, 9.633, 21.606], [1.203, 2.636, 21.801], [4.973, 1.172, 19.19], [7.983, 7.916, 19.914], [2.655, 6.208, 17.865], [2.568, 4.387, 20.013], [3.919, 9.799, 19.522], [6.802, 4.745, 16.219], [10.236, 9.635, 23.198], [3.659, 0.016, 15.875], [0.885, 7.884, 23.618], [0.88, 0.888, 23.62], [4.986, 2.636, 23.197], [10.353, 0.923, 19.759], [0.884, 4.384, 23.618], [10.212, 2.237, 17.625], [3.693, 7.886, 23.561], [6.963, 7.924, 17.99], [10.234, 2.636, 23.195], [0.081, 6.6, 15.424], [5.663, 9.292, 18.773], [6.7, 0.7, 18.28], [6.46, 9.634, 21.799], [8.983, 6.138, 21.61], [4.232, 3.092, 12.397], [1.663, 7.79, 15.881], [5.692, 5.312, 11.716], [1.615, 0.488, 15.965], [2.968, 9.732, 17.77], [3.237, 7.078, 14.526], [1.994, 5.824, 11.539], [0.946, 3.779, 14.164], [10.44, 0.279, 14.863], [10.254, 4.643, 15.524], [8.65, 3.042, 15.949], [10.145, 1.236, 11.408], [8.469, 10.459, 15.291], [9.871, 5.605, 9.812], [5.458, 3.328, 14.63], [6.683, 4.643, 18.233], [7.752, 4.395, 19.96], [1.168, 4.311, 17.676]]}, "structure_after_r2SCAN": {"cell_angstrom": [10.5, 10.5, 29.0], "elements": "Si Si O O Si O O Si O Si Si Si O O O O Si Si O O O O Si O O O O O Si O Si O O O O O Si O Si O Si O O O O O O O O O Si O Si Si Si Si O Si O O O O O Si Si O O O O O O Si O O O O O O Hf O O O O O Hf O O Hf O Hf O O Hf O O O Hf Hf O Hf Hf O O Hf O O O O Hf Hf O Hf Hf Hf O O O O Hf O O O O O O O Hf O Hf Hf O O Hf O O O O Hf Hf Hf O Hf O O O O O O O Zr Na Zr Zr O Na O O Na O Zr O Na", "tags": "100111101110010111010010101001011010100111000111111010001110000100111010112212212112222221111121121222211212222121211112221111112122212121211122111111111111111111", "positions_angstrom": [[6.582, 4.774, 14.595], [10.06, 7.42, 6.476], [2.42, 7.739, 7.615], [3.674, 8.125, 9.971], [7.598, 9.782, 14.967], [0.593, 3.322, 9.718], [8.344, 4.558, 10.684], [6.4, 3.985, 7.023], [6.751, 0.493, 11.197], [0.906, 2.361, 11.087], [4.583, 2.818, 13.998], [7.18, 6.887, 6.17], [9.618, 8.591, 7.528], [6.852, 9.8, 13.512], [2.889, 2.609, 8.539], [1.141, 9.944, 13.015], [7.557, 5.457, 11.87], [7.604, 3.492, 9.689], [6.654, 5.325, 6.08], [0.312, 6.812, 11.511], [2.307, 5.9, 5.819], [6.117, 7.909, 5.439], [5.175, 4.143, 11.182], [0.992, 3.598, 7.013], [3.942, 4.454, 10.187], [8.722, 7.001, 5.61], [9.432, 9.129, 11.935], [6.251, 1.048, 8.587], [8.091, 9.01, 7.893], [6.147, 3.172, 10.325], [3.432, 8.661, 8.465], [2.145, 1.381, 10.602], [8.978, 9.788, 17.536], [0.709, 1.144, 8.46], [5.421, 5.874, 14.498], [4.889, 4.062, 7.592], [9.709, 7.546, 12.368], [2.571, 5.163, 8.293], [4.986, 8.916, 6.064], [9.961, 7.51, 13.988], [1.687, 0.276, 9.463], [0.896, 9.662, 10.303], [0.806, 8.001, 5.572], [0.138, 6.085, 7.237], [6.625, 2.439, 6.442], [4.426, 9.858, 12.028], [7.529, 8.342, 15.698], [8.798, 0.941, 19.508], [7.519, 4.631, 13.245], [8.252, 6.855, 12.031], [4.385, 8.305, 11.446], [2.778, 10.134, 8.458], [0.183, 10.121, 11.724], [1.266, 2.675, 8.348], [3.678, 4.028, 8.659], [6.469, 0.862, 6.962], [3.733, 7.263, 12.482], [6.095, 9.806, 12.097], [8.311, 2.027, 9.625], [7.447, 4.266, 8.222], [7.717, 10.283, 6.906], [4.834, 8.659, 7.671], [3.55, 8.438, 5.378], [7.361, 0.674, 9.733], [1.484, 5.181, 7.067], [7.299, 7.582, 7.656], [1.255, 3.458, 12.193], [8.024, 9.726, 9.339], [4.69, 1.235, 13.927], [5.354, 0.035, 6.037], [6.045, 8.328, 11.335], [2.321, 7.546, 6.0], [1.065, 9.759, 17.3], [10.927, 1.776, 14.439], [4.717, 4.503, 23.107], [7.162, 7.998, 23.155], [11.253, 4.418, 19.106], [7.482, 6.246, 21.343], [8.599, 0.998, 21.623], [6.648, 0.306, 15.948], [4.761, 6.242, 21.146], [1.053, 8.007, 19.197], [3.837, 8.001, 19.36], [10.016, 9.745, 21.146], [8.599, 4.497, 21.629], [9.97, 7.998, 23.104], [4.716, 0.998, 23.098], [3.35, 7.995, 21.624], [7.157, 0.993, 23.148], [2.161, 1.06, 17.677], [8.442, 2.671, 17.548], [6.597, 6.56, 18.302], [10.318, 9.709, 19.062], [4.533, 8.779, 14.783], [9.963, 1.0, 23.099], [5.809, 4.225, 18.31], [2.341, 8.049, 17.544], [11.264, 6.245, 22.732], [3.257, 3.313, 14.753], [3.35, 4.497, 21.629], [6.015, 9.744, 22.726], [7.481, 2.748, 21.34], [2.236, 9.746, 21.345], [10.411, 6.21, 19.024], [3.48, 0.959, 19.505], [7.161, 4.493, 23.158], [3.637, 2.416, 17.367], [10.009, 2.751, 21.146], [6.013, 6.244, 22.734], [3.347, 0.998, 21.627], [4.76, 2.754, 21.148], [4.726, 6.122, 18.833], [8.602, 7.995, 21.628], [4.609, 2.786, 18.998], [2.231, 6.245, 21.337], [2.081, 5.704, 14.212], [9.09, 6.313, 17.448], [11.616, 6.412, 17.259], [10.184, 2.732, 18.928], [9.968, 4.503, 23.104], [4.763, 9.743, 21.142], [2.23, 2.746, 21.337], [5.95, 1.25, 18.835], [8.954, 8.01, 19.477], [3.818, 6.585, 17.117], [3.581, 4.547, 19.482], [4.849, 9.894, 19.093], [7.612, 4.882, 15.797], [11.262, 9.745, 22.734], [4.469, 0.029, 15.471], [1.912, 7.994, 23.154], [1.906, 0.998, 23.156], [6.012, 2.746, 22.733], [11.334, 0.982, 19.298], [1.91, 4.494, 23.154], [11.3, 2.435, 17.239], [4.719, 7.996, 23.097], [7.875, 7.989, 17.628], [11.261, 2.746, 22.731], [0.541, 6.449, 15.266], [6.584, 9.366, 18.397], [7.618, 0.79, 17.859], [7.486, 9.744, 21.335], [10.009, 6.248, 21.146], [4.582, 3.507, 12.503], [2.008, 8.007, 15.475], [6.006, 5.519, 11.372], [2.506, 0.548, 15.596], [3.789, 9.813, 17.4], [3.753, 6.985, 14.542], [2.191, 5.749, 11.761], [1.357, 3.494, 14.225], [11.186, -0.114, 14.886], [10.462, 4.543, 15.164], [8.931, 2.738, 15.224], [10.29, 1.232, 11.512], [9.101, 10.368, 14.889], [10.194, 5.653, 9.793], [5.919, 3.303, 14.77], [7.671, 4.721, 17.776], [8.778, 4.535, 19.477], [2.282, 4.37, 17.379]]}, "run_times": ["melt and quench of 2 cells with the learned potential PET-MAD, 64 runs (162 atoms): 2,088 to 6,656 s each on 4 vCPUs (AMD EPYC, Intel Xeon).", "r²SCAN relaxation, 127 runs (162 atoms): 109 to 982 s each on 16 vCPUs (AMD EPYC, Intel Xeon).", "HSE06 single point, 4 runs (162 atoms): 477 to 1,001 s each on 16 vCPUs (AMD EPYC, Intel Xeon)."]}